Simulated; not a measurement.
{"formula": "AgCrTiSe4", "space_group": "Ima2", "property": "spontaneous polarisation and its reversal", "method": {"name": "r²SCAN, with a search for a non-polar structure from which the Berry phase could be followed, at 0 K", "program": "The DFT code, with our own scripts for that search", "known_error": "The error of these figures isn't known, since our tests against measurement counted no such run."}, "notes": ["The search went on to far references, which take a large shear, or a shift of over 1.2 Å for some atom or 0.56 Å as a root mean square.", "References were sought only in the cell of the crystal's magnetic order. An antipolar order that needs a larger cell wasn't tried, and could lie far lower, even below the crystal.", "The remaining notes are on the crystal's structure and ground state.", "r²SCAN can choose the wrong magnetic order, or give one to a crystal that really has none."], "caution": "The crystal's structure or ground state is in some doubt; see the notes after the results.", "structure": {"cell": {"a": 7.717, "b": 10.744, "c": 7.555}, "sites": [["Ag", "4b", 0.25, 0.1236, 0], ["Cr", "4a", 0, 0, 0.4944], ["Ti", "4b", 0.25, 0.746, 0.2248], ["Se", "4b", 0.25, 0.5104, 0.2183], ["Se", "4b", 0.25, 0.5143, 0.7736], ["Se", "8c", 0.0214, 0.7386, 0.9888]], "relaxed_in": "r²SCAN", "starting_structure": "a calculated one, made by putting other elements into a structure from the Materials Project or the Crystallography Open Database and relaxing it with the learned potential PET-OMat"}, "values": {"spontaneous_polarisation_μC_per_cm2": null, "switching_barrier_upper_bound_meV_per_atom": null, "polar_well_depth_upper_bound_meV_per_atom": null, "ideal_switching_field_upper_bound_MV_per_cm": null}, "ground_state": {"method": "r²SCAN", "program": "dft", "energy_above_hull_meV_per_atom": 12, "magnetic_order": "antiferromagnetic"}, "notes_on_the_results": {"notes": ["No polarisation or barrier is given. The reference is a non-polar structure halfway to the reversed crystal, but it came out with no gap, or one under 0.15 eV, which in a magnet may be a failing of the calculation. Each atom is taken straight to a nearby place of its kind in the reversed copy, so routes on which a group turns far, and most on which layers slide, aren't tried.", "Relaxed with its symmetry held, the reference has space group Imma, and came out 0.1 meV per atom below the crystal.", "With its own axes and origin, it has a = 7.531 Å, b = 7.728 Å and c = 10.748 Å, with Ag at 4e (0, 0.25, 0.6249), Cr at 4a (0, 0, 0), Ti at 4c (0.25, 0.25, 0.25), Se at 8h (0, 0.0223, 0.2387) and Se at 8i (0.2224, 0.25, 0.012).", "This reference did relax, but we give no depth for the polar well where a calculation on its route failed or is in doubt.", "A far one, in space group Imma, lies 275 meV per atom above the crystal. It gives no polarisation, since it came out with no gap, or one under 0.15 eV, which in a magnet may be a failing of the calculation.", "The remaining notes are on the crystal's structure and ground state.", "Calculated moments can open a gap as narrow as this crystal's in one that is really a metal, as r²SCAN's do in TaSe₂, though a real gap may also be wider."]}, "run_times": {"this_property": ["r²SCAN relaxation, 5 runs (28 atoms, spin-polarised): from 26 s (36 k-points, 4 steps) to 7.0 min (36 k-points, 31 steps) on 16 vCPUs (AMD EPYC), summing to 12 min.", "r²SCAN single point, 3 runs (28 atoms, spin-polarised): from 37 s (72 k-points) to 84 s (160 k-points) on 16 vCPUs (AMD EPYC), summing to 3.1 min.", "r²SCAN single point with band energies, 4 runs (28 atoms, 72 k-points, spin-polarised): from 32 s (bands at 4 k-points) to 87 s (bands at 72 k-points) on 16 vCPUs (AMD EPYC), summing to 3.5 min.", "The learned potential PET-OMat, screening of polarisation-switching paths (28 atoms, 2 paths): 14 s on 4 vCPUs (Intel Xeon).", "Together these used 5.1 vCPU-hours."]}}